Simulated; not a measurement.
{"formula": "Y3Ga2Si3", "space_group": "Cmcm", "property": "optical response and colour of a metal", "method": {"name": "r²SCAN", "program": "dft", "known_error": "In our tests on 21 metals, its reflectance near 633 nm missed the measured one by 4 percentage points in the median, but by 19 to 28 in copper, TiN and AuAl₂, and in an earlier test by 38 in VN."}, "notes": ["The spectrum is that of independent particles, without local fields or spin–orbit coupling. The free electrons' damping isn't calculated, but taken as 0.1 eV. The transitions between bands are smeared by 0.1 eV, and their lifetimes, which would smooth peaks and dips, are left out.", "A reflectance is a flat surface's at normal incidence, and the colour is that of its mirror reflection in daylight. They and ε are means over polarisations. The film is free-standing and has that mean ε, and the sunlight is AM1.5G. The sphere is far smaller than the wavelength, and a value for a range is a mean over photon energy.", "The lowest plasmon is taken as the first energy at which ε₁ rises through zero with an ε₂ under 2, or under 5 if that zero is sharp. The strongest peak of energy loss can lie far higher. Over 8 eV ε₁ often grazes zero, so the plasmon can be many eV wide, and another zero could have counted. Its energy hasn't been tested against measurement."], "structure": {"cell": {"a": 4.079, "b": 10.725, "c": 14.94}, "sites": [["Y", "4c", 0, 0.0636, 0.25], ["Y", "8f", 0, 0.3592, 0.0931], ["Ga", "8f", 0, 0.3524, 0.6216], ["Si", "4c", 0, 0.7922, 0.25], ["Si", "8f", 0, 0.0758, 0.0543]], "relaxed_in": "r²SCAN", "starting_structure": "a calculated one from the Alexandria database"}, "values": {"unscreened_plasma_energy_of_free_electrons_eV": 2.71, "least_unscreened_plasma_energy_over_polarisations_eV": 2.45, "polarisation_of_plasmon_and_onset": "along a", "lowest_plasmon_eV": 15.09, "interband_onset_eV": null, "reflectance_percent": {"450 nm": 47, "550 nm": 51, "633 nm": 51, "650 nm": 51}, "permittivity_at_633_nm": {"ε1": 1.9, "ε2": 18}, "interband_ε2": {"0.5 eV": 62, "0.75 eV": 47, "1 eV": 38, "1.25 eV": 31, "1.5 eV": 23, "2 eV": 18, "3 eV": 14, "5 eV": 9.2}, "colour_CIELAB": {"L*": 76, "a*": -1, "b*": 2, "C*": 3}, "sunlight_absorbed_by_an_opaque_piece_percent": 44, "daylight_through_a_10_nm_film_percent": 25, "width_of_hyperbolic_range_eV": 0.0, "absorption_of_a_small_sphere_in_water_um2_per_um3": {"400 to 700 nm": 15, "700 to 1350 nm": 5.4}, "mean_interband_ε2_from_800_to_2500_nm": 39}, "ground_state": {"method": "r²SCAN", "program": "dft", "energy_above_hull_meV_per_atom": 74, "magnetic_order": "none"}, "notes_on_the_results": {"notes": ["The free electrons' plasma energy is 2.71 eV (3.1 along a, 2.4 along b and 2.6 along c). The plasmon is given for light polarised along a, where the crystal conducts best. That polarisation's ε₁ first rises through zero at 1.82 eV, but with an ε₂ of 16 that is too damped to count as a plasmon. The lowest zero that is sharp, or has little loss, is the plasmon at 15.09 eV.", "For light polarised along a, the ε₂ of the transitions between bands is already over 1 at 0.3 eV, the lowest energy that is looked at, so no onset is given. A clear window, in which it stays under 1 just above the plasmon, is looked for only where the plasmon lies under 5 eV.", "At 633 nm, depending on the polarisation, it reflects 48% along a, 51% along b and 53% along c, a contrast of 5 points.", "The absorption of a small sphere of it in water has no strong, clear peak between 0.5 and 5 eV, but rises to 57 μm² per μm³ by 5 eV. The sphere's plasmon needs ε₁ near −3.5 and a small ε₂.", "From 0.31 eV to 1.81 eV, ε₁ is negative for one polarisation and positive for another, and that is the widest of several such stretches. But to count as hyperbolic it has to be larger in size than ε₂ in both, and no such range is 0.05 eV wide. Within that stretch it comes nearest at 0.43 eV, where ε is −16 + 71i along a, 11 + 69i along b and 17 + 75i along c."]}, "run_times": {"this_property": ["r²SCAN single point with independent-particle optics (16 atoms, 192 k-points, 196 bands, k·p interpolation between the k-points): 49 s on 16 vCPUs (AMD EPYC)."]}}